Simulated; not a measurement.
{"formula": "NbO2F", "space_group": "Imma", "property": "orbital make-up of the electronic states", "method": {"name": "r²SCAN, with Löwdin's projections of the states", "program": "our DFT code", "known_error": "In our tests on 61 crystals, our DFT code and VASP agreed within 0.05 eV on a centre and 1 point on a share nine times in ten, but another choice of orbitals often changes a share by 10 to 60% of itself, and typically moves a centre by 0.1 eV, or by 0.3 for an early metal's d and 0.7 for a metal's p."}, "notes": ["Our DFT code projects the states on free atoms' orbitals, made orthogonal by Löwdin's method, and our own script averages over energy, so counts and shares are approximate.", "A shell's centre is the mean energy of the middle 80% of its filled states, over all its element's atoms, and its marks are the means around their 10% and 90% points. Its count includes its share of the bonds, so a formally empty shell has one too.", "What a shell has below the lowest energy that is counted, as in the 2s bands of N, O and F, is left out, so its count can be short.", "Energies are from the valence-band top, and states are counted down to −12 eV. A shell may have gaps between its marks, so its centre is a mean and needn't be a level. Weight in a distant band can pull a mark far out, and the centre too.", "The shares of the highest filled and the lowest empty state are means over any states that are degenerate with them. Those within 0.3 eV can differ, since a flatter band nearby can outweigh that state.", "The rest of the states lies in shells that aren't named, such as most elements' outer s, or in no orbital, as between the atoms. Most metals' empty p shells aren't projected on, so their neighbours' counts and shares take in part of that weight.", "The remaining notes are on the crystal's structure and ground state.", "The gap in r²SCAN is typically 20 to 30% too narrow, by our tests."], "values": {"filled_shells": {"Nb 4d": {"electrons_per_atom": 2.4, "centre_eV": -3.65, "lower_mark_eV": -5.7, "upper_mark_eV": -1.5}, "O 2p": {"electrons_per_atom": 4.8, "centre_eV": -2.0, "lower_mark_eV": -4.5, "upper_mark_eV": -0.4}, "F 2p": {"electrons_per_atom": 5.5, "centre_eV": -4.22, "lower_mark_eV": -6.0, "upper_mark_eV": -2.4}}, "shares_within_0.3_eV_of_the_valence_band_top_percent": {"O 2p": 94, "F 2p": 3, "Nb 4d": 2, "the rest": 1}, "shares_within_0.3_eV_of_the_conduction_band_bottom_percent": {"Nb 4d": 94, "O 2p": 3, "F 2p": 2, "the rest": 1}, "shares_of_the_highest_filled_state_percent": {"O 2p": 93, "F 2p": 4, "Nb 4d": 2, "the rest": 1}, "shares_of_the_lowest_empty_state_percent": {"Nb 4d": 97, "F 2p": 2, "the rest": 1}}, "structure": {"cell": {"a": 7.622, "b": 16.919, "c": 5.669}, "sites": [["Nb", "4e", 0, 0.25, 0.3202], ["Nb", "8h", 0, 0.0826, 0.7709], ["O", "4a", 0, 0, 0], ["O", "4c", 0.25, 0.25, 0.25], ["O", "8g", 0.25, 0.5797, 0.25], ["O", "8h", 0, 0.1664, 0.5264], ["F", "4b", 0, 0, 0.5], ["F", "8h", 0, 0.1647, 0.0153]], "relaxed_in": "r²SCAN", "starting_structure": "a calculated one from the Materials Project"}, "ground_state": {"method": "r²SCAN", "program": "our DFT code", "energy_above_hull_meV_per_atom": 78, "magnetic_order": "none"}, "notes_on_the_results": {"notes": ["The remaining notes are on the crystal's structure and ground state.", "The crystal lies 78 meV per atom above another structure of this formula, one from our own calculations in space group P3_121."]}, "run_times": {"this_property": ["Our DFT code, r²SCAN single point with density of states (24 atoms, 5×5×5 k-mesh, 11×11×11 k-mesh for the density of states): 35 s on 16 vCPUs (AMD EPYC)."]}}